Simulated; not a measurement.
{"formula": "Mg8In3Bi2", "space_group": "Cmmm", "property": "Bader charges", "method": {"name": "r²SCAN, with Bader's analysis of the density", "program": "our DFT code", "known_error": "In our tests on over 100 crystals, our DFT code's and VASP's mean charges of an element differed by 0.01 e in the median, and by about 0.3 e at most, in perchlorates, where our DFT code's match a calculation with all the electrons."}, "notes": ["Sites are numbered by element in the order of the structure's list, and are given only where an element's atoms differ by 0.05 e or more.", "A Bader charge is not an oxidation state: in a salt it's usually smaller, and in an alloy it also counts how the atoms share the space.", "Our own script averages the atoms' charges, and gives any maximum of the density on a bond between two like atoms of a non-metal or metalloid to those atoms.", "Electrons between the atoms, as in an electride, count as an atom's unless the density has a maximum there.", "The values leave out spin–orbit coupling."], "values": {"mean_charges_e": {"Mg": 1.44, "In": -2.24, "Bi": -2.38}, "charges_of_unlike_sites_e": {"Mg1": 1.41, "Mg2": 1.47, "Mg3": 1.43, "In1": -1.45, "In2": -2.64}, "mean_basin_volumes_Å3": {"Mg": 9.3, "In": 48.2, "Bi": 61.8}}, "structure": {"cell": {"a": 9.674, "b": 15.15, "c": 4.679}, "sites": [["Mg", "4i", 0, 0.107, 0], ["Mg", "4i", 0, 0.3709, 0], ["Mg", "8q", 0.249, 0.3792, 0.5], ["In", "2c", 0.5, 0, 0.5], ["In", "4g", 0.253, 0, 0], ["Bi", "4j", 0, 0.2382, 0.5]], "relaxed_in": "r²SCAN", "starting_structure": "a calculated one from the Alexandria database"}, "ground_state": {"method": "r²SCAN", "program": "our DFT code", "energy_above_hull_meV_per_atom": 79, "magnetic_order": "none"}, "run_times": {"this_property": ["Our DFT code, r²SCAN single point with Bader charges (13 atoms, 256 k-points): 12 s on 16 vCPUs (Intel Xeon)."]}}